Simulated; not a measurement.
{"formula": "LaCoPO", "space_group": "P4/nmm", "property": "Bader charges", "method": {"name": "r²SCAN, with Bader's analysis of the density", "program": "our DFT code", "known_error": "In our tests on over 100 crystals, our DFT code's and VASP's mean charges of an element differed by 0.01 e in the median, and by about 0.3 e at most, in perchlorates, where our DFT code's match a calculation with all the electrons."}, "notes": ["A Bader charge is not an oxidation state: in a salt it's usually smaller, and in an alloy it also counts how the atoms share the space.", "Our own script averages the atoms' charges, and gives any maximum of the density on a bond between two like atoms of a non-metal or metalloid to those atoms.", "Electrons between the atoms, as in an electride, count as an atom's unless the density has a maximum there.", "The remaining notes are on the crystal's structure and ground state.", "r²SCAN can give a metal moments that are too large, or that the real one lacks, and can choose the wrong order."], "caution": "The crystal's structure or ground state is in some doubt; see the notes after the results.", "values": {"mean_charges_e": {"La": 1.99, "Co": 0.14, "P": -0.8, "O": -1.34}, "mean_basin_volumes_Å3": {"La": 19.1, "Co": 12.4, "P": 21.0, "O": 12.9}}, "structure": {"origin_choice": 2, "cell": {"a": 3.942, "c": 8.415}, "sites": [["La", "2c", 0.25, 0.25, 0.3481], ["Co", "2a", 0.75, 0.25, 0], ["P", "2c", 0.25, 0.25, 0.8775], ["O", "2b", 0.75, 0.25, 0.5]], "relaxed_in": "r²SCAN", "starting_structure": "a calculated one from the Materials Project"}, "ground_state": {"method": "r²SCAN", "program": "our DFT code", "energy_above_hull_meV_per_atom": 0, "magnetic_order": "ferromagnetic", "kind_of_order_is_decided_in_this_method": false}, "notes_on_the_results": {"notes": ["The remaining notes are on the crystal's structure and ground state.", "The magnetic order is undecided, since the lowest states are too close to rank with confidence."]}, "run_times": {"this_property": ["Our DFT code, r²SCAN single point with Bader charges (8 atoms, 648 k-points, spin-polarised): 31 s on 4 vCPUs (AMD EPYC)."]}}